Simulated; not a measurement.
{"material": "amorphous Nb₀.₉Sm₀.₁O₁.₇₅N₀.₄₄ on monolayer WSe₂", "family": "amorphous insulators on monolayer channels", "design": {"channel": "WSe2", "host": "Nb", "guest": "Sm", "share": 0.1, "nitrogen": 0.2}, "what": "one periodic stack of amorphous Nb₀.₉Sm₀.₁O₁.₇₅N₀.₄₄ and monolayer WSe₂, with two interfaces", "formula": "Nb34Sm4W12H8N18O68Se24", "method": "A stack is periodic, with one perfect trigonal prismatic sheet of 12 formula units between the two faces of a film of the insulator. The film was melted and quenched alone by the learned potential PET-MAD, with every mass set to 25 u, and four hydrogens on each face, which extra anions balance (two H₂O in an oxide). Restraints kept it within 21 Å, the anions apart, and each hydrogen on an anion near its face. That potential, with D3's dispersion, laid the sheet on the film and set the stack's height. Then r²SCAN+rVV10 relaxed its atoms for up to about eight steps at Γ, and r²SCAN at one other k-point lined up the sheet and the film's middle by the potentials at their atoms. The insulator's edges are medians over 5 cells of the glass alone, which PET-MAD quenched and r²SCAN relaxed. They are from PBE0 with 1/ε∞ of exact exchange, in one snapshot of PET-MAD's zero-point and 300 K vibrations. The sheet is cut from the 2H crystal, as r²SCAN+rVV10 relaxes that. Its edges are the free sheet's in HSE06, each moved as spin–orbit coupling moves r²SCAN's. The code is our DFT code, but for the crystal, the spin–orbit shifts and the glass's ε∞, which are VASP's.", "check_against_measurements": {"summary": "This method failed its check, against 20 barriers for holes by photoemission on MoS₂ and WS₂ of one or more layers. A change of insulator was 1.31 eV off (root mean square), where 0.5 was allowed and predicting no change gives 1.28. The values were 1.0 eV off, and the worst, one each of TiO₂ and ZnO, 2.5 eV. Three changes of channel on silica were 0.95 eV off, against 0.57. Six conduction edges by internal photoemission were from 0.4 eV too low to 1.4 eV too high. These figures are from before hydrogen was tethered to the anions in the melt. The channel's gap, which the barrier for electrons subtracts, is unchecked, as are the density, the permittivity and the bonds.", "properties": {}}, "known_limit": "Where our DFT code holds a lanthanide's 4f shell in the core, it uses pslibrary's PAW files with an added f projector. That projector was set by agreement with VASP, so a repeat in VASP isn't wholly independent.", "caveats": ["The barriers rest on the dipoles of the film's faces, which the potential and the assumed amount of hydrogen set, and the standard errors leave that out. The potential feels no long-range field, and nothing keeps a film unpolarised. So a stack's barriers are for the film's middle, between faces whose own can differ by 2 eV. An insulator that is grown on a sheet may meet it quite differently, and its screening of the sheet's gap isn't included.", "A stack has a gap if r²SCAN gives it over 0.3 eV at its one k-point. The others are averaged in, and the mean is unsound if they are the majority.", "The learned potential treated Sm as Y. DFT has Sm with its 4f shell in the core, so the edges leave out any 4f levels.", "By our own rule, a cell is partly crystallised if its cations' strongest Bragg peak is over half a perfect crystal's. Glassy ones have 0.15 to 0.4 of it, and some lie between.", "The hybrid's gaps of these glasses can miss those of real films by about 2 eV either way. Silica's is 9.9 eV against a measured 8.9 (Afanas'ev and Stesmans, 2000).", "The quick quench leaves defects in some films, such as molecules of water, or silicon with under four anions."], "this_stack": {"electron_barrier_ev": -0.639, "hole_barrier_ev": 2.804, "r2scan_gap_at_one_k_point_ev": 1.024}, "mean_of_all_stacks": {"electron_barrier_ev": -0.535, "hole_barrier_ev": 2.703, "percent_with_a_gap": 93.75}, "partly_crystallised": false, "strongest_bragg_peak_of_the_cations": 0.279, "closest_pair_across_without_hydrogen": {"atoms": "Se–O", "angstrom": 2.84}, "hydrogens_on_no_anion": 0, "oxygens_with_two_or_more_hydrogens": 0, "quench_ps": 14.1, "structure_from_learned_potential": {"lattice_angstrom": [[11.424, 0.0, 0.0], [-5.712, 9.894, 0.0], [0.0, 0.0, 25.69]], "sites_fractional": [["W", 0.1696, 0.6774, 0.0604], ["Se", 0.836, 0.3442, 0.9956], ["Se", 0.8364, 0.3434, 0.1254], ["W", 0.3369, 0.0106, 0.06], ["Se", 0.0025, 0.6765, 0.9963], ["Se", 0.0031, 0.6769, 0.1257], ["W", 0.1702, 0.1789, 0.0599], ["Se", 0.8364, 0.8435, 0.9957], ["Se", 0.8353, 0.8447, 0.1251], ["W", 0.3361, 0.5121, 0.0608], ["Se", 0.0037, 0.1782, 0.9952], ["Se", 0.0027, 0.1779, 0.1242], ["W", 0.5018, 0.8446, 0.0598], ["Se", 0.1703, 0.5114, 0.9955], ["Se", 0.1689, 0.5109, 0.1255], ["W", 0.5037, 0.3442, 0.0605], ["Se", 0.168, 0.0091, 0.9963], ["Se", 0.1697, 0.0106, 0.1242], ["W", 0.6698, 0.677, 0.0605], ["Se", 0.3376, 0.3468, 0.9964], ["Se", 0.3372, 0.3453, 0.1248], ["W", 0.8363, 0.0112, 0.06], ["Se", 0.5031, 0.6773, 0.9957], ["Se", 0.5035, 0.6797, 0.125], ["W", 0.6695, 0.1778, 0.0604], ["Se", 0.3354, 0.8439, 0.9948], ["Se", 0.3362, 0.8446, 0.1248], ["W", 0.8363, 0.5102, 0.0608], ["Se", 0.5035, 0.1777, 0.9958], ["Se", 0.5025, 0.1768, 0.1252], ["W", 0.0016, 0.8423, 0.0608], ["Se", 0.6699, 0.5104, 0.9959], ["Se", 0.6697, 0.5106, 0.1255], ["W", 0.0031, 0.345, 0.0601], ["Se", 0.6695, 0.0112, 0.9952], ["Se", 0.6692, 0.0105, 0.1243], ["O", 0.6276, 0.3581, 0.3959], ["O", 0.0488, 0.9142, 0.4987], ["O", 0.2548, 0.505, 0.5881], ["Nb", 0.6896, 0.1529, 0.5339], ["O", 0.0811, 0.5326, 0.7273], ["Nb", 0.306, 0.1556, 0.8441], ["O", 0.0449, 0.569, 0.6201], ["O", 0.8167, 0.4002, 0.5526], ["N", 0.5147, 0.3176, 0.2553], ["Nb", 0.6118, 0.5739, 0.7035], ["N", 0.3008, 0.1067, 0.4929], ["O", 0.4633, 0.0336, 0.6576], ["N", 0.3067, 0.0461, 0.2602], ["O", 0.0565, 0.425, 0.5192], ["O", 0.5473, 0.0233, 0.7624], ["O", 0.5476, 0.4233, 0.5789], ["Nb", 0.0043, 0.4173, 0.3285], ["O", 0.6329, 0.6506, 0.2465], ["Nb", 0.1088, 0.0786, 0.4543], ["Nb", 0.0026, 0.1762, 0.7986], ["Nb", 0.2765, 0.3935, 0.3722], ["Nb", 0.9977, 0.3137, 0.4473], ["Nb", 0.4224, 0.1995, 0.4278], ["O", 0.9693, 0.2617, 0.3752], ["Nb", 0.9101, 0.7209, 0.4804], ["N", 0.251, 0.9641, 0.8334], ["O", 0.0083, 0.345, 0.8289], ["Nb", 0.8538, 0.0385, 0.6103], ["O", 0.1716, 0.2046, 0.8228], ["O", 0.9531, 0.984, 0.4145], ["Nb", 0.7766, 0.8727, 0.3768], ["Nb", 0.5165, 0.9245, 0.4246], ["N", 0.3077, 0.333, 0.5549], ["N", 0.1322, 0.8469, 0.6366], ["O", 0.7695, 0.021, 0.6862], ["Nb", 0.593, 0.5454, 0.4526], ["N", 0.897, 0.8991, 0.6513], ["O", 0.709, 0.6667, 0.387], ["O", 0.6024, 0.9717, 0.505], ["O", 0.94, 0.4506, 0.4247], ["N", 0.6735, 0.7417, 0.7362], ["Sm", 0.1711, 0.7751, 0.3716], ["O", 0.4754, 0.2554, 0.8141], ["O", 0.8783, 0.6435, 0.5716], ["Nb", 0.7149, 0.4529, 0.6026], ["O", 0.763, 0.5275, 0.4645], ["N", 0.0763, 0.7045, 0.5085], ["O", 0.6188, 0.4581, 0.7526], ["O", 0.495, 0.8864, 0.2413], ["O", 0.8701, 0.5009, 0.8017], ["O", 0.5394, 0.7235, 0.5807], ["Nb", 0.9397, 0.7566, 0.6387], ["N", 0.4632, 0.5, 0.3953], ["Nb", 0.3972, 0.2246, 0.5511], ["O", 0.4297, 0.8985, 0.3583], ["O", 0.5726, 0.1284, 0.3001], ["O", 0.2142, 0.9712, 0.4149], ["O", 0.5615, 0.205, 0.5476], ["Nb", 0.4236, 0.5244, 0.5866], ["O", 0.254, 0.8229, 0.7398], ["O", 0.3079, 0.734, 0.8304], ["O", 0.7995, 0.3548, 0.3366], ["O", 0.5206, 0.9865, 0.8596], ["O", 0.8394, 0.0356, 0.2198], ["O", 0.5917, 0.7544, 0.3295], ["O", 0.9822, 0.3359, 0.2668], ["Nb", 0.6138, 0.3023, 0.3207], ["O", 0.2348, 0.8064, 0.2925], ["O", 0.6896, 0.9772, 0.3968], ["O", 0.3251, 0.1843, 0.9105], ["O", 0.6653, 0.5132, 0.8657], ["O", 0.346, 0.9148, 0.5434], ["Nb", 0.5751, 0.5822, 0.3254], ["O", 0.7915, 0.934, 0.5504], ["Nb", 0.4121, 0.9453, 0.2854], ["Nb", 0.6699, 0.4091, 0.819], ["O", 0.9673, 0.6914, 0.7026], ["Nb", 0.1341, 0.3152, 0.5548], ["N", 0.9575, 0.711, 0.4119], ["Nb", 0.3635, 0.8925, 0.8058], ["Sm", 0.9881, 0.1436, 0.2734], ["O", 0.189, 0.2309, 0.3242], ["O", 0.259, 0.2311, 0.4169], ["Nb", 0.6216, 0.7943, 0.5147], ["Sm", 0.6776, 0.8661, 0.2507], ["O", 0.4977, 0.5733, 0.5076], ["Nb", 0.2263, 0.8908, 0.4878], ["O", 0.5106, 0.7676, 0.4523], ["Nb", 0.3217, 0.9273, 0.6164], ["O", 0.9995, 0.5835, 0.3368], ["O", 0.9509, 0.9935, 0.7713], ["N", 0.028, 0.1848, 0.6032], ["O", 0.6977, 0.2687, 0.8537], ["N", 0.9883, 0.7683, 0.8653], ["O", 0.1794, 0.1859, 0.2284], ["Nb", 0.8225, 0.9059, 0.7185], ["Nb", 0.9497, 0.4065, 0.7734], ["O", 0.8232, 0.2179, 0.4802], ["N", 0.7376, 0.5942, 0.6527], ["Nb", 0.3281, 0.2188, 0.2804], ["O", 0.8132, 0.08, 0.8269], ["Nb", 0.8353, 0.5137, 0.3916], ["Sm", 0.6627, 0.1419, 0.6843], ["N", 0.7416, 0.7427, 0.4819], ["N", 0.8526, 0.9376, 0.3155], ["O", 0.4532, 0.514, 0.6592], ["O", 0.6904, 0.3322, 0.652], ["O", 0.3984, 0.4469, 0.3026], ["O", 0.5068, 0.0919, 0.4371], ["N", 0.0604, 0.1988, 0.4884], ["O", 0.1933, 0.4912, 0.3376], ["Nb", 0.1457, 0.7024, 0.6896], ["O", 0.6998, 0.5111, 0.3164], ["Nb", 0.6654, 0.1091, 0.821], ["O", 0.0107, 0.2565, 0.7388], ["O", 0.4176, 0.2115, 0.3486], ["O", 0.7766, 0.2592, 0.7549], ["O", 0.3027, 0.8136, 0.4445], ["O", 0.3113, 0.1018, 0.602], ["O", 0.2982, 0.7592, 0.6436], ["N", 0.7461, 0.1295, 0.5987], ["O", 0.4948, 0.3481, 0.4758], ["Nb", 0.0026, 0.5454, 0.5523], ["O", 0.1911, 0.4237, 0.4312], ["H", 0.5516, 0.4119, 0.2402], ["H", 0.6771, 0.6145, 0.2255], ["H", 0.1771, 0.1409, 0.1961], ["H", 0.2087, 0.9696, 0.2566], ["H", 0.9141, 0.7875, 0.8545], ["H", 0.1536, 0.8907, 0.848], ["H", 0.9679, 0.6819, 0.8464], ["H", 0.9753, 0.7454, 0.9038]]}, "structure_after_r2scan": {"lattice_angstrom": [[11.424, 0.0, 0.0], [-5.712, 9.894, 0.0], [0.0, 0.0, 25.69]], "sites_fractional": [["W", 0.1773, 0.6863, 0.0555], ["Se", 0.8439, 0.3528, 0.9901], ["Se", 0.8432, 0.3517, 0.1205], ["W", 0.3447, 0.0191, 0.0547], ["Se", 0.0097, 0.6848, 0.9905], ["Se", 0.0098, 0.6848, 0.1207], ["W", 0.1772, 0.1867, 0.0551], ["Se", 0.8428, 0.8515, 0.9903], ["Se", 0.8427, 0.8517, 0.1203], ["W", 0.3437, 0.5204, 0.0564], ["Se", 0.0102, 0.1861, 0.9901], ["Se", 0.0101, 0.1861, 0.1199], ["W", 0.5098, 0.8531, 0.0551], ["Se", 0.1779, 0.5197, 0.9906], ["Se", 0.176, 0.5195, 0.121], ["W", 0.5098, 0.3518, 0.0553], ["Se", 0.1751, 0.0174, 0.9908], ["Se", 0.1773, 0.018, 0.1193], ["W", 0.6767, 0.6851, 0.0555], ["Se", 0.3437, 0.3554, 0.991], ["Se", 0.3442, 0.353, 0.1205], ["W", 0.8432, 0.0189, 0.0554], ["Se", 0.5098, 0.6854, 0.9908], ["Se", 0.5122, 0.6885, 0.1212], ["W", 0.6766, 0.1861, 0.0551], ["Se", 0.3433, 0.852, 0.9896], ["Se", 0.3438, 0.8531, 0.1203], ["W", 0.8433, 0.5183, 0.0556], ["Se", 0.5108, 0.1861, 0.9897], ["Se", 0.5101, 0.1851, 0.1204], ["W", 0.0084, 0.8504, 0.0556], ["Se", 0.6767, 0.5185, 0.9905], ["Se", 0.6765, 0.518, 0.1206], ["W", 0.0104, 0.353, 0.0554], ["Se", 0.6768, 0.0193, 0.99], ["Se", 0.6764, 0.0197, 0.1199], ["O", 0.6267, 0.3165, 0.4017], ["O", 0.0522, 0.9176, 0.5045], ["O", 0.2487, 0.5036, 0.5872], ["Nb", 0.6886, 0.162, 0.536], ["O", 0.0692, 0.521, 0.725], ["Nb", 0.3041, 0.1608, 0.8398], ["O", 0.0637, 0.5756, 0.609], ["O", 0.8059, 0.3961, 0.5504], ["N", 0.5316, 0.3141, 0.2621], ["Nb", 0.5997, 0.5758, 0.7038], ["N", 0.2944, 0.1029, 0.492], ["O", 0.443, 0.0447, 0.6641], ["N", 0.3146, 0.0382, 0.2646], ["O", 0.0524, 0.4261, 0.5162], ["O", 0.5403, 0.0202, 0.7673], ["O", 0.5334, 0.4139, 0.5841], ["Nb", 0.008, 0.4085, 0.3263], ["O", 0.6648, 0.6378, 0.257], ["Nb", 0.106, 0.0743, 0.458], ["Nb", 0.9893, 0.177, 0.8057], ["Nb", 0.278, 0.3891, 0.3744], ["Nb", 0.9913, 0.3113, 0.4458], ["Nb", 0.4332, 0.2087, 0.4295], ["O", 0.9758, 0.2534, 0.3752], ["Nb", 0.9126, 0.7523, 0.4609], ["N", 0.2396, 0.968, 0.8308], ["O", 0.0078, 0.3541, 0.8317], ["Nb", 0.856, 0.0446, 0.6146], ["O", 0.1623, 0.2048, 0.8225], ["O", 0.9348, 0.9347, 0.4239], ["Nb", 0.7624, 0.884, 0.3765], ["Nb", 0.5097, 0.9192, 0.4314], ["N", 0.3015, 0.3316, 0.5544], ["N", 0.1223, 0.8398, 0.6389], ["O", 0.7596, 0.0217, 0.6865], ["Nb", 0.5933, 0.5506, 0.4596], ["N", 0.9002, 0.9074, 0.6581], ["O", 0.7054, 0.686, 0.3979], ["O", 0.6054, 0.9754, 0.508], ["O", 0.9718, 0.4647, 0.4183], ["N", 0.6646, 0.744, 0.7379], ["Sm", 0.1734, 0.7285, 0.3776], ["O", 0.4743, 0.2523, 0.8071], ["O", 0.8794, 0.6328, 0.5799], ["Nb", 0.7101, 0.4556, 0.6034], ["O", 0.7732, 0.5405, 0.4578], ["N", 0.0519, 0.7028, 0.4961], ["O", 0.6224, 0.4631, 0.749], ["O", 0.4875, 0.8687, 0.2439], ["O", 0.8681, 0.5066, 0.8033], ["O", 0.5381, 0.721, 0.585], ["Nb", 0.9283, 0.7533, 0.6437], ["N", 0.4662, 0.489, 0.3999], ["Nb", 0.3865, 0.2177, 0.5529], ["O", 0.4215, 0.8823, 0.3641], ["O", 0.5714, 0.1052, 0.3069], ["O", 0.1935, 0.9258, 0.4187], ["O", 0.5519, 0.2006, 0.555], ["Nb", 0.4168, 0.521, 0.5894], ["O", 0.2344, 0.8101, 0.7418], ["O", 0.2878, 0.7346, 0.834], ["O", 0.8027, 0.3394, 0.3366], ["O", 0.5035, 0.9911, 0.864], ["O", 0.8423, 0.015, 0.2133], ["O", 0.5926, 0.7515, 0.3313], ["O", 0.9927, 0.3328, 0.2638], ["Nb", 0.6171, 0.2755, 0.3257], ["O", 0.2302, 0.7863, 0.2951], ["O", 0.6838, 0.9919, 0.3969], ["O", 0.3339, 0.193, 0.9055], ["O", 0.6508, 0.5148, 0.8616], ["O", 0.3354, 0.9116, 0.5485], ["Nb", 0.5825, 0.5803, 0.3334], ["O", 0.7959, 0.941, 0.5546], ["Nb", 0.4038, 0.923, 0.2894], ["Nb", 0.6639, 0.4099, 0.8176], ["O", 0.9516, 0.6703, 0.7017], ["Nb", 0.1305, 0.3187, 0.5535], ["N", 0.9483, 0.7012, 0.3935], ["Nb", 0.3527, 0.8946, 0.8093], ["Sm", 0.9968, 0.1372, 0.265], ["O", 0.2014, 0.2341, 0.323], ["O", 0.2567, 0.2174, 0.4169], ["Nb", 0.6278, 0.7983, 0.5213], ["Sm", 0.6734, 0.8453, 0.2444], ["O", 0.4889, 0.5698, 0.5113], ["Nb", 0.2228, 0.8842, 0.4881], ["O", 0.5387, 0.7734, 0.4536], ["Nb", 0.3121, 0.9264, 0.6206], ["O", 0.9956, 0.5658, 0.3269], ["O", 0.9291, 0.9899, 0.7795], ["N", 0.0258, 0.1956, 0.6049], ["O", 0.688, 0.2753, 0.8591], ["N", 0.9919, 0.7867, 0.8526], ["O", 0.2045, 0.1851, 0.2264], ["Nb", 0.8129, 0.9108, 0.7224], ["Nb", 0.9429, 0.4074, 0.7758], ["O", 0.8201, 0.2226, 0.4782], ["N", 0.7189, 0.6021, 0.6494], ["Nb", 0.3394, 0.2141, 0.2829], ["O", 0.8035, 0.0897, 0.8364], ["Nb", 0.8385, 0.5114, 0.3885], ["Sm", 0.651, 0.145, 0.6889], ["N", 0.7413, 0.7312, 0.4951], ["N", 0.8502, 0.9498, 0.3176], ["O", 0.4353, 0.5082, 0.6624], ["O", 0.7106, 0.3521, 0.6549], ["O", 0.4124, 0.4528, 0.3064], ["O", 0.4877, 0.0769, 0.4451], ["N", 0.0516, 0.19, 0.4877], ["O", 0.1989, 0.4937, 0.3416], ["Nb", 0.1404, 0.6958, 0.6899], ["O", 0.7041, 0.5036, 0.3345], ["Nb", 0.6531, 0.1139, 0.8274], ["O", 0.9809, 0.2434, 0.7438], ["O", 0.4162, 0.1958, 0.3517], ["O", 0.7606, 0.2637, 0.7625], ["O", 0.3152, 0.7979, 0.4551], ["O", 0.2925, 0.0984, 0.6027], ["O", 0.3024, 0.7649, 0.648], ["N", 0.7432, 0.1322, 0.5988], ["O", 0.5058, 0.3524, 0.4793], ["Nb", 0.9914, 0.5481, 0.5463], ["O", 0.1952, 0.4122, 0.4336], ["H", 0.5726, 0.4125, 0.2507], ["H", 0.7356, 0.6192, 0.2478], ["H", 0.2103, 0.144, 0.194], ["H", 0.2223, 0.9695, 0.25], ["H", 0.9299, 0.817, 0.8366], ["H", 0.1223, 0.8805, 0.8426], ["H", 0.9648, 0.6935, 0.8377], ["H", 0.9739, 0.7753, 0.8915]]}, "definitions": "The barrier for holes is the channel's valence edge less the insulator's, and that for electrons is the insulator's conduction edge less the channel's. By our own rule, the glass's valence edge passes over one filled level for every 20 anions, which in oxides usually puts it 0.2 to 0.7 eV under the highest, and with nitrogen can put it further. Its conduction edge passes over up to as many empty levels that are spread over fewer than ten atoms.", "run_times": ["r²SCAN and HSE06 on the channel in our DFT code, 2 runs (3 to 12 atoms): 24 to 45 s each on 16 vCPUs (AMD EPYC, Intel Xeon).", "melt, quench and vibrations of the glass with PET-MAD, 6 runs (102 atoms): 1,970 to 2,601 s each on 4 vCPUs (AMD EPYC).", "r²SCAN relaxation of the glass in our DFT code, 5 runs (102 atoms): 301 to 576 s each on 16 vCPUs (AMD EPYC).", "levels of the glass in our DFT code, once with HSE06 and twice with dielectric-dependent PBE0, 5 runs (102 atoms): 281 to 441 s each on 16 vCPUs (AMD EPYC, Intel Xeon).", "r²SCAN relaxation of the glass in our DFT code, with no result: 318 s on 16 vCPUs (AMD EPYC).", "melt and quench of the film with PET-MAD, 16 runs (132 atoms): 1,771 to 2,637 s each on 4 vCPUs (AMD EPYC).", "relaxation of the sheet on the film with PET-MAD and D3, 16 runs (168 atoms): 226 to 807 s each on 4 vCPUs (AMD EPYC, Intel Xeon).", "r²SCAN+rVV10 relaxation of the stack in our DFT code, 16 runs (168 atoms): 99 to 246 s each on 16 vCPUs (AMD EPYC, Intel Xeon)."]}